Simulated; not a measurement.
{"formula": "Tl2PaBr4Cl2", "space_group": "C2/m", "property": "band gap", "method": {"name": "HSE06, without phonons or spin–orbit coupling", "program": "dft", "known_error": "We have no test on such magnets, and in our tests on four magnetic dioxides of actinides HSE06 missed the measured gap by 0.3 eV on average."}, "notes": ["The least direct gap is taken within one spin.", "Spin–orbit coupling, which is left out, splits a partly filled f shell, and may change this gap markedly.", "Coordinates of k are in the reciprocal axes of the conventional cell.", "The remaining notes are on the crystal's structure and ground state.", "Few compounds of Pa have been made, so a missing competing phase is likelier than usual.", "A partly filled 5f shell has several states in r²SCAN, and a calculation can end in one that is up to 0.1 eV per atom above the lowest, with another gap and another ranking of the magnetic orders.", "r²SCAN puts the filled 5f levels of protactinium too high and the empty ones too low, so the real gap may be much wider than r²SCAN's, as it was by 1.5 to 2 eV in our tests of three dioxides.", "r²SCAN+rVV10 can choose the wrong magnetic order, or give one to a crystal that really has none."], "caution": "The crystal's structure or ground state is in some doubt; see the notes after the results.", "structure": {"cell": {"a": 12.714, "b": 7.567, "c": 7.736, "beta": 127.74}, "sites": [["Tl", "4i", 0.2427, 0, 0.7416], ["Pa", "2a", 0, 0, 0], ["Br", "8j", 0.0453, 0.2572, 0.7913], ["Cl", "4i", 0.2527, 0, 0.3332]], "relaxed_in": "r²SCAN+rVV10", "starting_structure": "a calculated one from the Alexandria database"}, "values": {"band_gap_eV": 2.76, "gap_type": "indirect", "valence_top_at": "Γ", "conduction_bottom_at": "zone-boundary point k = (1, 0, 0)", "least_direct_gap_eV": 2.8, "least_direct_gap_at": "zone-boundary point k = (1, 0, 0)", "band_gap_with_spin_orbit_eV": null}, "ground_state": {"method": "r²SCAN+rVV10", "program": "dft", "energy_above_hull_meV_per_atom": 8, "band_gap_eV": 1.16, "band_gap_with_spin_orbit_eV": 0.91, "magnetic_order": "ferromagnetic", "kind_of_order_is_decided_in_this_method": false}, "notes_on_the_results": {"notes": ["Both edges belong to the majority spin.", "HSE06 with spin–orbit coupling isn't set up here for magnets. The change that the coupling makes in r²SCAN+rVV10 would leave a gap of 2.51 eV, but what it does to this partly filled shell there needn't hold in HSE06.", "The remaining notes are on the crystal's structure and ground state.", "The crystal's relaxation moved far from the starting structure.", "The ground state's moments on protactinium are the spins alone, without the orbital moments that spin–orbit coupling brings. The real moments on protactinium, and their order, may be quite different, or they may vanish.", "The magnetic order is undecided, since the lowest states are too close to rank with confidence. The spins lie 7.4 Å or more apart and hardly couple, so they would be paramagnetic at all but the lowest temperatures.", "The gap depends on the order: in r²SCAN+rVV10 and on the same k-points, another state, with opposed spins and no net moment, has a gap that is 0.08 eV wider."]}, "run_times": {"this_property": ["HSE06 single point with band energies, 2 runs (9 atoms, 3×3×3 k-mesh, bands at 6 k-points, spin-polarised): 2.7 to 2.9 min each on 16 vCPUs (Intel Xeon).", "PBEsol+U single point, 2 runs (9 atoms, 2×2×2 k-mesh, spin-polarised): 9 to 16 s each on 4 vCPUs (Intel Xeon).", "PBEsol+U search for the lowest filling of the orbitals (9 atoms, 2×2×2 k-mesh, spin-polarised, light settings): 12 s on 4 vCPUs (Intel Xeon).", "Together these used 93 vCPU-minutes."]}}